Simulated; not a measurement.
{"formula": "Ba3ZnPu2O9", "space_group": "P-3m1", "property": "Bader charges", "method": {"name": "r²SCAN+U (U = 1 eV on Pu), with Bader's analysis of the density", "program": "our DFT code", "known_error": "In our tests on over 100 crystals, our DFT code's and VASP's mean charges of an element differed by 0.01 e in the median, and by about 0.3 e at most, in perchlorates, where our DFT code's match a calculation with all the electrons."}, "notes": ["A Bader charge is not an oxidation state: in a salt it's usually smaller, and in an alloy it also counts how the atoms share the space.", "Our own script averages the atoms' charges, and gives any maximum of the density on a bond between two like atoms of a non-metal or metalloid to those atoms.", "The values leave out spin–orbit coupling.", "The remaining notes are on the crystal's structure and ground state.", "r²SCAN+U can choose the wrong magnetic order, or give one to a crystal that really has none."], "caution": "The crystal's structure or ground state is in some doubt; see the notes after the results.", "values": {"mean_charges_e": {"Ba": 1.59, "Zn": 1.39, "Pu": 2.52, "O": -1.25}, "mean_basin_volumes_Å3": {"Ba": 23.2, "Zn": 8.9, "Pu": 14.1, "O": 13.8}}, "structure": {"cell": {"a": 5.996, "c": 7.41}, "sites": [["Ba", "1a", 0, 0, 0], ["Ba", "2d", "1/3", "2/3", 0.3491], ["Zn", "1b", 0, 0, 0.5], ["Pu", "2d", "1/3", "2/3", 0.8246], ["O", "3e", 0.5, 0, 0], ["O", "6i", 0.1673, 0.8327, 0.666]], "relaxed_in": "r²SCAN+U (U = 1 eV on Pu)", "starting_structure": "a calculated one from the Alexandria database"}, "ground_state": {"method": "r²SCAN+U", "program": "our DFT code", "energy_above_hull_meV_per_atom": 7, "magnetic_order": "antiferromagnetic"}, "notes_on_the_results": {"notes": ["The remaining notes are on the crystal's structure and ground state.", "The ground state's moments on plutonium are the spins alone, without the orbital moments that spin–orbit coupling brings. The real moments on plutonium, and their order, may be quite different, or they may vanish.", "An order of the f orbitals shifts atoms by up to 0.10 Å, which is averaged out in the structure that is given."]}, "run_times": {"this_property": ["Our DFT code, r²SCAN+U single point with Bader charges (15 atoms, 240 k-points, spin-polarised): 97 s on 16 vCPUs (Intel Xeon)."]}}